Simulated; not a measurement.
{"formula": "Mg2HgZnS4", "space_group": "I-42m", "property": "Seebeck coefficient against doping and temperature", "of": {"carriers": "electrons"}, "method": {"name": "Boltzmann equation at a constant relaxation time, on HSE06's bands with spin–orbit coupling, as our own script fitted them to its levels and r²SCAN's", "program": "The DFT code and BoltzTraP2 26.3.1"}, "notes": ["BoltzTraP2 interpolated the bands from 154 k-points that symmetry leaves distinct, and misses further points near the edges by about 2 meV.", "Each mass is that of one parabolic band with as many electrons and the same conductivity or Seebeck coefficient.", "The values without an axis are for grains of all orientations side by side.", "While one sign of carrier conducts, the coefficient depends on how the relaxation time changes with energy, and not on its length. The second set of values has scattering in proportion to the density of states, which in doped crystals missed measurements by more, nearly always falling short, and sometimes had the wrong sign.", "The highest power factor is sought among the dopings of 10¹⁷ to 10²¹ per cm³ that give the coefficient the carriers' own sign, and leave the Fermi level within 0.5 eV of the gap.", "Doping only moves the Fermi level in the static crystal's bands, which is crude at 10²¹ per cm³. Phonon drag and polarons are left out, and whether the crystal can be so doped or so heated isn't calculated.", "The remaining notes are on the crystal's structure and ground state.", "The gap in r²SCAN is typically 20 to 30% too narrow, by our tests."], "caution": "Some of these results are doubtful; see the notes after them.", "structure": {"cell": {"a": 5.691, "c": 11.155}, "sites": [["Mg", "4d", 0, 0.5, 0.25], ["Hg", "2a", 0, 0, 0], ["Zn", "2b", 0, 0, 0.5], ["S", "8i", 0.2326, 0.2326, 0.374]], "relaxed_in": "r²SCAN", "starting_structure": "a calculated one from the Alexandria database"}, "values": {"net_doping_per_cm3": [1e+18, 1e+19, 1e+20, 1e+21], "seebeck_coefficient_microvolt_per_K": {"300 K": [-305, -129, -35, null], "600 K": [-396, -206, -68, null], "900 K": [-451, -258, -99, null]}, "seebeck_coefficient_with_scattering_by_density_of_states_microvolt_per_K": {"300 K": [-256, -91, -15, null], "600 K": [-343, -157, -32, null], "900 K": [-394, -202, -52, null]}, "seebeck_coefficient_by_axis_microvolt_per_K": {"a": {"300 K": [-305, -129, -35, null], "600 K": [-396, -206, -68, null], "900 K": [-451, -258, -100, null]}, "c": {"300 K": [-305, -129, -34, null], "600 K": [-395, -206, -67, null], "900 K": [-450, -257, -98, null]}}, "conductivity_over_relaxation_time_1e18_per_ohm_m_s": {"300 K": [0.12, 1.2, 9.6, null], "600 K": [0.11, 1.1, 9.4, null], "900 K": [0.11, 1.0, 9.1, null]}, "conductivity_over_relaxation_time_by_axis_1e18_per_ohm_m_s": {"a": {"300 K": [0.13, 1.2, 10, null], "600 K": [0.12, 1.2, 10, null], "900 K": [0.11, 1.1, 9.7, null]}, "c": {"300 K": [0.1, 1.0, 8.3, null], "600 K": [0.097, 0.95, 8.1, null], "900 K": [0.092, 0.9, 7.8, null]}}, "fermi_level_above_the_conduction_band_bottom_eV": {"300 K": [-0.02, 0.06, 0.3, null], "600 K": [-0.11, 0.03, 0.29, null], "900 K": [-0.21, -0.02, 0.28, null]}, "conductivity_mass_in_electron_masses": {"300 K": [0.24, 0.24, 0.29, null], "600 K": [0.25, 0.26, 0.3, null], "900 K": [0.27, 0.27, 0.31, null]}, "seebeck_mass_in_electron_masses": {"300 K": [0.23, 0.23, 0.25, null], "600 K": [0.23, 0.24, 0.25, null], "900 K": [0.24, 0.24, 0.26, null]}, "highest_power_factor_over_relaxation_time_1e10_W_per_m_K2_s": {"300 K": 1.9, "600 K": 5.3, "900 K": 9.4}, "doping_at_that_power_factor_per_cm3": {"300 K": 9e+18, "600 K": 3e+19, "900 K": 5e+19}, "seebeck_coefficient_at_that_power_factor_microvolt_per_K": {"300 K": -134, "600 K": -136, "900 K": -136}, "gap_of_these_bands_eV": 2.77}, "ground_state": {"method": "r²SCAN", "program": "dft", "energy_above_hull_meV_per_atom": 29, "magnetic_order": "none"}, "notes_on_the_results": {"notes": ["The bands are r²SCAN's, corrected by a fit to HSE06's own levels at 51 k-points. Near the edges the fit misses a point that is left out of it by about 3 meV, on average.", "The bands have a gap of 2.77 eV, against a gap of 2.17 eV in r²SCAN with spin–orbit coupling.", "Within 0.3 eV of their bottom, the conduction bands have minima at Γ (one valley).", "A null Seebeck coefficient at one doping is where the Fermi level would lie over 0.5 eV beyond the gap, which wasn't calculated."], "on_the_method": {"known_error": "In our only tests with gaps over 1 eV in r²SCAN, on three oxides and TiCoSb, whose gaps reach 2.2 eV, it fell short of all 14 measured coefficients, typically by a third."}}, "run_times": {"this_property": ["r²SCAN+SOC single point with band energies, 3 runs (8 atoms, 75 k-points): from 15 s (bands at 27 k-points) to 22 s (bands at 84 k-points) on 16 vCPUs (AMD EPYC), summing to 55 s.", "r²SCAN+SOC single point with band energies, 3 runs (8 atoms, 75 k-points): from 18 s (bands at 4 k-points) to 21 s (bands at 6 k-points) on 4 vCPUs (AMD EPYC), summing to 60 s.", "Gaussian-process model of a hybrid's correction to the bands, 3 runs: 1 to 2 s each on 4 vCPUs (AMD EPYC), summing to 4 s.", "HSE06+SOC single point with band energies, 2 runs (8 atoms, 3×3×3 k-mesh, light settings): 2.2 min (bands at 20 k-points) and 2.9 min (bands at 25 k-points) on 16 vCPUs (AMD EPYC).", "BoltzTraP2, band interpolation and Boltzmann transport (8 atoms, 14 bands, 154 irreducible k-points): 9 s on 4 vCPUs (AMD EPYC).", "BoltzTraP2, band interpolation and search for valleys (8 atoms, 14 bands, 154 irreducible k-points): 6 s on 4 vCPUs (AMD EPYC).", "Together these used 1.7 vCPU-hours."]}}